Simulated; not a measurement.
{"formula": "Mg3MnPd12", "space_group": "P4/mmm", "property": "relaxed structure and formation energy", "method": {"name": "r²SCAN", "program": "dft", "known_error": "On magnetic metals in our tests, it missed measured formation enthalpies by 0.08 eV per atom and volumes by 2% on average. Its competing phases and elements may have used any of our builds. Put on one zero, their energies agreed within 0.13 meV per atom in nine of ten, but about one magnetic run in fifty ended in another state."}, "notes": ["A learned potential took the relaxation's first steps, and DFT finished it. No distortion of lower symmetry was looked for, except any that an order of spins or orbitals brings, so the crystal may be unstable against one.", "The hull is built from a list of measured and predicted phases of these elements, in the same method. Most of those were relaxed by a learned potential and then loosely by DFT, which in a few left the potential's cell as it was.", "In our tests the cohesive energies of 22 transition metals missed by 0.4 eV per atom on average, and a compound carries its elements' errors in proportion.", "The states at the Fermi level are averaged over about 0.1 eV.", "A label such as Mg1 counts that element's sites, in the structure's order.", "The formation energy is relative to hcp Mg, antiferromagnetic δ-Mn (lower in r²SCAN than its usual form) and fcc Pd (ferromagnetic in r²SCAN, unlike the real metal; the moments lower that metal by about 10 meV per Pd atom).", "Our list of phases has no other structure of this formula, so none was compared.", "A non-collinear magnetic order, of which none was calculated, may be lower.", "r²SCAN can give a metal moments that are too large, or that the real one lacks, and can choose the wrong order."], "caution": "Some of these results are doubtful; see the notes after them.", "values": {"formation_energy_eV_per_atom": -0.437, "energy_above_hull_meV_per_atom": 8, "cohesive_energy_eV_per_atom": 4.03, "band_gap_eV": 0.0, "states_at_fermi_level_per_eV_per_atom": 0.91, "unenhanced_sommerfeld_coefficient_mJ_per_K2_per_mol_of_atoms": 2.14, "density_g_per_cm3": 9.66, "volume_Å3_per_atom": 15.1, "magnetic_order": "ferromagnetic", "kind_of_order_is_decided_in_this_method": false, "net_moment_μB_per_formula_unit": 5.2, "dimensions_of_bonding": 3, "is_polar": false, "nearest_neighbours_Å": {"Mn–Pd": 2.75, "Pd–Pd": 2.75, "Mg–Pd": 2.77}, "neighbours": {"Mg1 and Mg2": "12 Pd at 2.77 to 2.79 Å [cuboctahedron]", "Mn": "12 Pd (8 at 2.75 and 4 at 2.77 Å) [cuboctahedron]", "Pd1, Pd3 and Pd4": "4 Mg at 2.77 to 2.78 Å and 8 Pd at 2.77 to 2.78 Å [cuboctahedron]", "Pd2": "8 Pd at 2.75 Å and 4 Mn at 2.77 Å [cuboctahedron]", "Pd5": "2 Mn at 2.75 Å, 8 Pd (2 at 2.75, 4 at 2.77 and 2 at 2.78 Å) and 2 Mg at 2.79 Å [cuboctahedron]"}, "shortest_distances_of_other_pairs_Å": {"Mg–Mn": 3.92, "Mg–Mg": 3.92, "Mn–Mn": 3.92}, "lowest_mixture_of_other_formulas": [{"formula": "MgPd3", "space_group": "I4/mmm", "share_of_atoms": 0.75, "formation_energy_eV_per_atom": -0.471, "structure_is_from": "the Materials Project"}, {"formula": "MnPd3", "space_group": "I4/mmm", "share_of_atoms": 0.25, "formation_energy_eV_per_atom": -0.364, "structure_is_from": "the Materials Project"}], "energy_above_that_mixture_meV_per_atom": 8}, "structure": {"cell": {"a": 3.919, "c": 15.731}, "sites": [["Mg", "1a", 0, 0, 0], ["Mg", "2g", 0, 0, 0.2509], ["Mn", "1b", 0, 0, 0.5], ["Pd", "1c", 0.5, 0.5, 0], ["Pd", "1d", 0.5, 0.5, 0.5], ["Pd", "2h", 0.5, 0.5, 0.2514], ["Pd", "4i", 0, 0.5, 0.1257], ["Pd", "4i", 0, 0.5, 0.3772]], "relaxed_in": "r²SCAN", "before_relaxation": {"source": "a calculated one from the Alexandria database", "space_group": "P4/mmm", "cell": {"a": 3.96, "c": 15.809}, "sites": [["Mg", "1a", 0, 0, 0], ["Mg", "2g", 0, 0, 0.2511], ["Mn", "1b", 0, 0, 0.5], ["Pd", "1c", 0.5, 0.5, 0], ["Pd", "1d", 0.5, 0.5, 0.5], ["Pd", "2h", 0.5, 0.5, 0.2519], ["Pd", "4i", 0, 0.5, 0.1258], ["Pd", "4i", 0, 0.5, 0.378]]}}, "notes_on_the_results": {"notes": ["Another state ties with parallel spins, which are shown by convention.", "The relaxed crystal is itself among the listed phases, one from Alexandria.", "The magnetic order is undecided, since the lowest states are too close to rank with confidence."]}, "run_times": {"relaxation_and_ground_state": ["The learned potential PET-OMat, first guess at the structure, which DFT may not use (16 atoms): 9 s on 4 vCPUs (AMD EPYC).", "r²SCAN single point, 3 runs (16 atoms, spin-polarised): from 16 s (32 k-points) to 40 s (196 k-points, light settings) on 4 vCPUs (AMD EPYC), summing to 88 s.", "r²SCAN single point, 12 runs (spin-polarised): from 13 s (16 atoms, 243 k-points, light settings) to 5.3 min (64 atoms, 288 k-points) on 16 vCPUs (AMD EPYC), summing to 14 min.", "r²SCAN relaxation (16 atoms, 196 k-points, spin-polarised, 5 steps): 24 s on 16 vCPUs (AMD EPYC).", "r²SCAN single point with band energies (16 atoms, 1,152 k-points, bands at 111 k-points, spin-polarised): 56 s on 16 vCPUs (AMD EPYC).", "Together these used 4.1 vCPU-hours."]}}